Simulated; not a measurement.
{"formula": "Ir2MnGa", "space_group": "Fm-3m", "property": "surface energy and work function", "of": {"face": "(1 0 0)", "terminations": ["2 Ir, with MnGa at 1.51 Å beneath it as cut", "MnGa, with 2 Ir at 1.51 Å beneath it as cut"]}, "method": {"name": "r²SCAN on a slab", "program": "dft", "known_error": "In our r²SCAN tests on four faces of Fe and Ni, work functions were 0.25 to 1.0 eV too low, and Fe's mean surface energy matched measurement; other magnets' are untested."}, "notes": ["Those differ slightly, which adds to the error of any difference between the runs, and can by itself fail a check.", "The slab was started in the crystal's magnetic order, and no other was tried at the face.", "The surface stress is rough: in our test on one face of a metal, it went from 0.8 to 1.9 N/m with the mesh and the thickness.", "The moments are sizes, for each element's outermost atoms, however deep those lie. Each is within a sphere whose radius is about 0.4 of its atom's shortest bond, so a change in that bond at the face changes the value by that alone.", "The cut breaks 21.8 Ir–Ga (2.62 to 2.64 Å), 21.8 Ir–Mn (2.61 to 2.62 Å), 10.9 Ir–Ir (3.01 to 3.04 Å) and 10.9 Mn–Ga (3.03 Å) bonds per nm², for the two new faces together.", "The slab's two sides differ, so its energy and stress are their means, and any pair of numbers is in the order of the terminations.", "The slab is bare and stoichiometric. A learned potential (PET-OMat) chose its cut and starting positions, from which r²SCAN relaxed it, with its middle held. A reconstruction may have been missed, and no other thickness was tried.", "The values leave out spin–orbit coupling.", "The remaining notes are on the crystal's structure and ground state.", "r²SCAN can give a metal moments that are too large, or that the real one lacks, and can choose the wrong order."], "caution": "The crystal's structure or ground state is in some doubt; see the notes after the results.", "structure": {"cell": {"a": 6.053}, "sites": [["Ir", "8c", 0.25, 0.25, 0.25], ["Mn", "4a", 0, 0, 0], ["Ga", "4b", 0.5, 0.5, 0.5]], "relaxed_in": "r²SCAN", "starting_structure": "a calculated one from the Materials Cloud three-dimensional crystals database, as copied in the data set Massive Atomic Diversity", "slab": {"atoms": 32, "thickness_A": 12.1, "surface_cell": {"a": 4.28, "b": 8.57, "gamma": 90.0}}}, "values": {"mean_surface_energy_J_per_m2": 2.59, "work_function_eV": [4.9, 3.0], "mean_tensile_surface_stress_averaged_over_directions_N_per_m": 2.2, "outer_atoms_move_out_from_slab_middle_A": [{"Ir": -0.17}, {"Ga": -0.12, "Mn": 0.05}], "moment_within_spheres_of_topmost_atoms_μB": [{"Mn": 3.4}, {"Mn": 4.15}], "their_moment_within_spheres_in_the_crystal_μB": [{"Mn": 3.78}, {"Mn": 3.78}]}, "ground_state": {"method": "r²SCAN", "program": "dft", "energy_above_hull_meV_per_atom": 0, "magnetic_order": "antiferromagnetic"}, "notes_on_the_results": {"notes": ["Another cut of this face gives 2.44 J/m².", "The remaining notes are on the crystal's structure and ground state.", "In its magnetic order, a distortion shifts atoms by up to 0.01 Å, which is averaged out in the structure that is given."]}, "run_times": {"this_property": ["The learned potential PET-OMat, first guess at the structure, which DFT may not use (8 atoms): 9 s on 4 vCPUs (AMD EPYC).", "The learned potential PET-OMat, screening and relaxations of candidate slabs, 3 runs (at most 96 atoms): from 22 s (1 face) to 1.8 min (8 faces) on 16 vCPUs, summing to 2.5 min.", "r²SCAN relaxation in a fixed cell, 5 runs (spin-polarised, cell with vacuum, 5 steps): from 30 s (16 atoms, 81 k-points) to 2.6 min (32 atoms, 45 k-points) on 16 vCPUs (AMD EPYC), summing to 8.9 min.", "r²SCAN single point, 7 runs (spin-polarised): from 19 s (8 atoms, 1,690 k-points) to 3.3 min (32 atoms, 104 k-points, cell with vacuum) on 16 vCPUs (AMD EPYC), summing to 11 min.", "r²SCAN single point, 2 runs (spin-polarised, cell with vacuum): 69 s (16 atoms, 169 k-points) and 8.3 min (32 atoms, 91 k-points) on 16 vCPUs (AMD EPYC).", "Together these used 8.5 vCPU-hours.", "These runs were for 5 cuts of its faces together."]}}